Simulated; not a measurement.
{"fragment": "TaNBr2", "formula": "TaNBr2", "face": "ε-TaN(10-11)", "about": "Part of a network of reactions for the thermal atomic layer deposition of TaN on itself. The slab was cut from the crystal at rev-vdW-DF2's lattice (a = 5.210, c = 2.913 Å), and is 9.2 Å thick, with its lowest 58% of atoms held and N outermost. In rev-vdW-DF2 it had the lowest surface energy of 12 endings with the film's own formula, of 4 low-index faces that aren't polar, each in its smallest cell. In rev-vdW-DF2's tests of this slab with Cl, CO and an adatom, a finer k-mesh than the energies' moved an energy of adsorption by up to 0.02 eV (0.7%), a wider cell (where the site was the same) by 0.006 eV (0.3%), and more held layers by 0.03 eV (1.1%), where the percentages are of those energies' mean size. Vibrations are taken on a rigid slab, so by the reduced mass the stretch of a bond to one of its N, other than H's, can be a quarter or more too low. The film is taken to be this form of the crystal, though it may grow in another, or be amorphous.", "method": "Plane-wave PAW DFT. rev-vdW-DF2 made the structures and vibrations, from starts that learned potentials proposed, and r²SCAN+rVV10, optB88-vdW and RPBE are single points on those structures. optB88-vdW is close kin to rev-vdW-DF2, so their agreement shows little, and RPBE has no dispersion, so it binds large fragments too weakly. A star marks what is adsorbed. Each fragment is alone in its cell on a clean face, where a film that grows is crowded and rough. Energies are electronic, with no zero-point energy unless they say so. The slab is Ta48N48, with its lowest 56 atoms held, in a cell of 1.12 nm² by 27.5 Å, with a dipole correction. Its k-mesh is 2×2 shifted for structures and 3×3 shifted for energies, which are extrapolated from a Gaussian smearing of 0.2 eV. Each energy had a search for lower electronic states. rev-vdW-DF2's also tested for a magnet, and the other methods have spin only where it found one. Free molecules and solids were relaxed in rev-vdW-DF2 too, in cells and meshes of their own, and each method has one cutoff for them and the slab. Atoms count as bonded within 1.22 times the sum of their covalent radii plus 0.1 Å, and hollows of different stacking aren't told apart. Wavenumbers are with the slab held still, so by the reduced mass the stretch of a bond to one of its atoms is too low, by up to about half where that atom is much the lighter.", "search": "The learned potential PET-MAD relaxed 112 starts, which were made by docking it at random sites. It then tried 64 changes to the lowest. Another learned potential relaxed 144 more starts. DFT relaxed 5 of the proposed structures.", "known_errors": ["Against 9 binding energies of H, O and small molecules on Ru, Rh and Ir, derived from measurements, the mean absolute error was 0.33 eV (29% of the mean size) in rev-vdW-DF2, 0.49 (43%) in r²SCAN+rVV10, 0.33 (29%) in optB88-vdW and 0.29 (25%) in RPBE. In rev-vdW-DF2, all of them were too strong. RPBE's error is mostly that of NH₃ and two alkanes, which it binds too weakly or not at all. In rev-vdW-DF2, 7 differences between them of over 0.2 eV (0.61 on average) were 25% off, and 100% had the right sign. So rev-vdW-DF2 missed our pass mark (0.2 eV and 25%, with differences under 50% off and 85% right in sign). Trends between faces are barely tested. No measured case had a halogen, a precursor or a large ligand, or was on Mo or a compound.", "In all 26 whole reactions that were checked against tabulated enthalpies (of metal halides, carbonyls and RuO₄), all four methods put the way from the gaseous precursor to the film too far uphill, by a mean 1.6 to 1.9 eV a molecule (47% to 57% of the mean size). Their spread doesn't show this error, and how it's shared among the steps is unknown.", "A random 75 early fragments were searched again, about three times as hard and from another seed. In rev-vdW-DF2 that found a state over 0.1 eV lower (3% of a mean formation energy) in 6 of them, by at most 0.8 eV. The larger ones among them had had about 50 to 65 starts on PET-MAD, where later ones have 112."], "first_starts_that_became_something_else_on_PET-MAD": {"TaNBr* + Br*": 21}, "formation_energy_eV": {"reaction": "Ta(solid) + 2 HBr(g) + NH3(g) → TaNBr2* + 2.5 H2(g)", "rev-vdW-DF2": -5.53, "r²SCAN+rVV10": -5.92, "optB88-vdW": -5.88, "RPBE": -4.42, "range": "1.50 eV, 28% of their mean size (0.39 eV without RPBE)", "signs": "agree"}, "in_rev-vdW-DF2": {"bonded": "Ta to 1 N and 4 Ta; Br to 1 Ta; N to 2 Ta", "bonds_to_the_slab_Å": {"Ta1–N(s)": [2.26], "Ta1–Ta(s)": [2.75, 3.07, 3.17, 3.27], "Br3–Ta(s)": [2.68], "N4–Ta(s)": [2.05, 2.32]}, "own_bonds_Å": {"Ta1–Br2": 2.47, "Ta1–Br3": 2.61, "Ta1–N4": 1.89}, "bader_charge_e": -0.96, "bader_charges_e": {"Ta1": 1.56, "Br2": -0.54, "Br3": -0.55, "N4": -1.43}, "work_function_eV": {"clean": 4.28, "with_it": 4.6}, "d_band_centre_of_the_bonded_atoms_when_clean_eV": 0.9, "largest_move_of_a_slab_atom_Å": 0.23, "wavenumbers_cm-1": "41 45 61 71 107 134 145 197 235 290 517 723", "poses_and_their_eV_above_it_on_the_structures_mesh": [["Ta to 1 N and 4 Ta; Br to 1 Ta; N to 2 Ta", 0.0], ["Ta to 2 N and 4 Ta; Br to 1 Ta; N to 2 Ta", 0.08], ["Ta to 2 N and 4 Ta; Br to 2 Ta; Br to 1 Ta; N to 2 Ta", 0.41], ["Ta to 1 N and 2 Ta; Br to 1 Ta; N to 2 Ta", 0.43]], "structure_Å": "Ta1 0.00 0.00 1.30; Br2 1.90 0.98 2.53; Br3 -1.14 -2.22 2.09; N4 -1.33 1.28 0.89; Ta(s) 0.87 0.10 -1.31; Ta(s) -2.56 0.16 -0.73; Ta(s) -0.49 -2.45 -0.49; Ta(s) -0.51 2.60 -0.44; N(s) 1.24 -1.45 0.09"}, "run_times": ["a search for a fragment's poses with the learned potential PET-MAD (100 atoms): 912 s on 16 vCPUs (Intel Xeon).", "relaxations with a learned potential, and not DFT (100 atoms): 16 s on one shared H100.", "rev-vdW-DF2 relaxation of a slab, 6 runs (96 to 100 atoms): 72 to 751 s each on 16 vCPUs (AMD EPYC, Intel Xeon).", "rev-vdW-DF2 single point on a slab, with a search for lower electronic states, 4 runs (96 to 100 atoms): 88 to 674 s each on 16 vCPUs (AMD EPYC, Intel Xeon).", "r²SCAN+rVV10 single point on a slab, with a search for lower electronic states, 2 runs (96 to 100 atoms): 280 to 838 s each on 16 vCPUs (AMD EPYC, Intel Xeon).", "optB88-vdW single point on a slab, with a search for lower electronic states, 2 runs (96 to 100 atoms): 83 to 127 s each on 16 vCPUs (AMD EPYC, Intel Xeon).", "RPBE single point on a slab, with a search for lower electronic states, 2 runs (96 to 100 atoms): 75 to 103 s each on 16 vCPUs (AMD EPYC, Intel Xeon).", "rev-vdW-DF2 force constants of an adsorbate by finite differences in the DFT code (100 atoms): 603 s on 16 vCPUs (AMD EPYC)."]}